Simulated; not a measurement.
{"formula": "TaF5", "space_group": "Pnma", "property": "band gap under pressure", "method": {"name": "r²SCAN+rVV10, from cells of slightly less and more volume with the shape and atoms relaxed, at 0 K", "program": "dft", "known_error": "In our tests of r²SCAN on nine mostly stiff crystals without moments, the gap's dE/d ln V was on average 1.0 eV from the measured one and its dE/dP 7 meV per GPa, though a soft crystal's error per GPa can be many times that."}, "notes": ["Its molecules, chains or layers are only weakly bound to one another, so the modulus, and any slope per GPa, is rough.", "The slopes leave out spin–orbit coupling, which can change them.", "The remaining notes are on the crystal's structure and ground state.", "The gap of a halide in r²SCAN+rVV10 is typically 25 to 35% too narrow, by our tests."], "caution": "Some of these results are doubtful; see the notes after them.", "structure": {"cell": {"a": 13.38, "b": 5.622, "c": 4.806}, "sites": [["Ta", "4c", 0.0943, 0.25, 0.1776], ["F", "4a", 0, 0, 0], ["F", "4c", 0.1461, 0.25, 0.8172], ["F", "4c", 0.493, 0.25, 0.0552], ["F", "8d", 0.1717, 0.0058, 0.308]], "relaxed_in": "r²SCAN+rVV10", "starting_structure": "a guess, made by putting other elements into another crystal's structure, and relaxing or resizing it with learned potentials"}, "values": {"gap_slope_with_pressure_meV_per_GPa": -14.0, "gap_slope_with_log_volume_eV": 0.21, "least_direct_gap_slope_with_log_volume_eV": 0.07, "hydrostatic_bulk_modulus_GPa": 15.1}, "ground_state": {"method": "r²SCAN+rVV10", "program": "dft", "energy_above_hull_meV_per_atom": 16, "band_gap_eV": 6.4, "band_gap_with_spin_orbit_eV": 6.36, "magnetic_order": "none"}, "notes_on_the_results": {"notes": ["With 2% less and more volume (steps of 0.02 in ln V), and the shape and atoms relaxed, the pressure changes by +0.33 and −0.27 GPa, which is a bulk modulus of 15.1 GPa. Each 1% of volume changes a by 0.40%, b by 0.15% and c by 0.45%.", "The r²SCAN+rVV10 gap changes by −4 meV when squeezed and by +4 meV when stretched, so dE/d ln V is 0.21 eV and dE/dP is −14.0 meV per GPa.", "The least direct gap changes by −2 meV when squeezed and by +1 meV when stretched, so its dE/d ln V is 0.07 eV and its dE/dP is −4.7 meV per GPa.", "A slope of under 1 eV in the volume is within the method's error, so even its sign is unsure.", "The remaining notes are on the crystal's structure and ground state.", "The crystal's relaxation began in space group P2_12_12_1 with 24 atoms in the primitive cell, and ended within 0.03 Å of the higher symmetry of space group Pnma.", "The crystal lies 16 meV per atom above another structure of this formula, a measured one (COD 1528377) in space group C2/m."]}, "run_times": {"this_property": ["r²SCAN+rVV10 relaxation in a fixed cell, 6 runs (24 atoms, 120 k-points): from 16 s (1 step) to 62 s (6 steps) on 16 vCPUs (AMD EPYC), summing to 3.5 min.", "r²SCAN+rVV10 single point with band energies, 3 runs (24 atoms, 24 k-points, bands at 39 k-points): 12 to 16 s each on 16 vCPUs (AMD EPYC), summing to 41 s.", "Together these used 68 vCPU-minutes."]}}